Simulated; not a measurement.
{"formula": "Cu2CdGeTeSe3", "space_group": "Cm", "property": "point defect", "of": {"defect": "Li on Cd's site"}, "method": {"name": "r²SCAN+rVV10 supercell at one k-point, searched from several starting structures in PBEsol, corrected for its size, and set against HSE06's band edges", "program": "VASP 6.6.1, with our DFT code for the band edges and the permittivity, and pydefect 0.10.1 for the correction", "known_error": "Twenty-four acceptors' levels were 0.26 eV from measured ones on average, and mostly too deep; formation energies were 0.5 eV off for Schottky and Frenkel pairs, nearly all in halides, and a like calculation of neutral oxygen vacancies was 0.8 eV off."}, "notes": ["Charges from +1 to −1 were calculated, in a supercell of 48 atoms whose images lie 10.8 Å apart. There, at one mean-value k-point, away from Γ, VASP relaxed eight defect structures with PBEsol, and then, with r²SCAN+rVV10, the best at each charge that the defect held. A relaxation stops, often at its first step in the second functional, once it is predicted to gain under 4 meV more in the first or 8 meV in the second, and that gain is counted. One that runs out of steps may have up to 50 meV left. The size correction (after Kumagai and Oba) uses a static permittivity of 12.7 to 13.5 by axis, from our DFT code's perturbation theory with r²SCAN. That functional gives this crystal a direct gap of only 0.16 eV, so the permittivity is a rough one, from a coarse k-mesh that avoids the points of high symmetry.", "Only the nearest neighbours are listed, so longer bonds may be left out.", "The remaining notes are on the crystal's structure and ground state.", "The ground state's two gaps alone don't show whether spin–orbit coupling has inverted the bands.", "r²SCAN+rVV10 puts Cu's and Ag's filled d levels too high, so such a compound's gap is typically 0.6 to 1.1 eV too narrow, and can close."], "structure": {"cell": {"a": 8.29, "b": 8.259, "c": 6.937, "beta": 125.91}, "sites": [["Cu", "4b", 0, 0.2365, 0], ["Cd", "2a", 0.4921, 0, 0.4749], ["Ge", "2a", 0.978, 0, 0.4824], ["Te", "2a", 0.3632, 0, 0.7678], ["Se", "2a", 0.8868, 0, 0.7536], ["Se", "4b", 0.3545, 0.2704, 0.2157]], "relaxed_in": "r²SCAN+rVV10", "starting_structure": "a calculated one from the Open Quantum Materials Database"}, "values": {"host_band_gap_eV": 0.8, "stable_charges": [0, -1], "transition_levels": [{"charges": "0/-1", "above_valence_band_eV": 0.04, "below_conduction_band_eV": 0.76, "kind": "shallow acceptor"}], "formation_energy_with_fermi_level_at_valence_band_top_eV": {"0": 0.57, "-1": 0.61}, "formation_energy_with_fermi_level_in_mid_gap_eV": 0.21, "growth_for_these_energies": {"favours_the_defect": "most", "chemical_potentials_from_elements_at_0_K_eV": {"Li": -2.13, "Cd": -1.08}, "in_equilibrium_with": ["the phases into which the crystal would decompose, in its place", "solid CdSe from the Materials Project", "solid GeTe from Alexandria", "solid Cu₅Ge₂Se₇ (structure by analogy)", "solid Cu₃GeTe₄ (structure by analogy)", "solid Li₂CdGeSe₄ from OQMD"]}}, "ground_state": {"method": "r²SCAN+rVV10", "program": "our DFT code", "energy_above_hull_meV_per_atom": 17, "magnetic_order": "none"}, "notes_on_the_results": {"notes": ["Aligned by the mean electrostatic potential, HSE06's valence-band top lies 0.48 eV below r²SCAN+rVV10's, and its conduction-band bottom 0.17 eV above r²SCAN+rVV10's, whose gap is 0.15 eV with the supercell's settings. These values leave out spin–orbit coupling, which narrows the ground state's gap by 0.07 eV. Unless it is said below, a deep level stays put while those edges move, so its depth changes by that edge's shift.", "The level (0/−1) is shallow: no deeper state of its hole was found by a search that began in PBEsol, and a hydrogen-like model with a calculated band mass of 0.51 free-electron masses binds it by roughly 0.041 eV.", "At a charge of −1, it has 3 Se at 2.55 to 2.57 Å and 1 Te at 2.76 Å, where Cd had 3 Se at 2.66 Å and 1 Te at 2.80 Å.", "These energies put the crystal 17 meV per atom above its competing phases of other formulas, which is within the functional's error, so it is taken as level with them, which narrows the chemical potentials' range or fixes them.", "With the Fermi level less than 0.19 eV below the conduction-band bottom its energy is below zero, so it would form until it had pushed the Fermi level back."]}, "run_times": {"this_property": ["Our DFT code, r²SCAN single point, 2 runs (8 atoms): 12 s (60 k-points) and 26 s (200 k-points) on 4 vCPUs (AMD EPYC).", "Our DFT code, r²SCAN single point with band energies (8 atoms, 128 k-points, bands at 172 k-points): 19 s on 16 vCPUs (AMD EPYC).", "Our DFT code, r²SCAN single point with band energies (8 atoms, 128 k-points, bands at 15 k-points): 20 s on 4 vCPUs (AMD EPYC).", "Our DFT code, HSE06 single point with band energies, 2 runs (8 atoms, 75 k-points): 2.6 min (bands at 5 k-points) and 2.8 min (bands at 3 k-points) on 16 vCPUs (AMD EPYC).", "Our DFT code, HSE06 single point (8 atoms, 75 k-points): 73 s on 16 vCPUs (AMD EPYC).", "Our DFT code, r²SCAN single point with band energies (8 atoms, 100 k-points, bands at 4 k-points): 16 s on 4 vCPUs (AMD EPYC).", "Our DFT code, r²SCAN DFPT permittivity and Born charges with their ground state (8 atoms, 45 k-points): 3.2 min on 16 vCPUs (AMD EPYC).", "Our DFT code, r²SCAN DFPT Γ-point phonons with their ground state (8 atoms, 45 k-points): 16 min on 16 vCPUs (AMD EPYC).", "pydefect, finite-size charge corrections, 7 runs: 2 to 3 s each on 4 vCPUs (AMD EPYC), summing to 18 s.", "Its runs, timed or not, include those on the perfect crystal, and any on an element, but not those behind its hull of competing phases."]}}